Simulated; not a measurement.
{"formula": "Ag2ScAsSe4", "space_group": "Imma", "property": "elastic stiffness", "method": {"name": "r²SCAN, from the stresses under strains of about 1% with the atoms relaxed, at 0 K", "program": "dft", "known_error": "In our tests of r²SCAN on semiconductors and insulators without moments, the bulk modulus was typically 6% from the measured one (167 crystals), and the shear modulus 4%, mostly too high (57). The strained cells have tetrahedra with Blöchl's correction."}, "notes": ["The constants are the independent ones, in Voigt's notation, with x along a and y in the plane of a and b.", "The first three moduli are a polycrystal's, as Hill's means of Reuss's and Voigt's bounds, and they give the sound speeds and the Debye temperature. The hydrostatic bulk modulus is a single crystal's, in the limit of zero pressure. The minimum conductivity is Cahill's estimate of what vibrations alone would carry in the same solid fully disordered, at high temperature, and isn't the crystal's.", "An elastically stable crystal can still have unstable vibrations.", "The remaining notes are on the crystal's structure and ground state.", "r²SCAN puts Cu's and Ag's filled d levels too high, so such a compound's gap is typically 0.6 to 1.1 eV too narrow, and can close."], "values": {"bulk_modulus_GPa": 70.8, "shear_modulus_GPa": 26.1, "young_modulus_GPa": 69.7, "poisson_ratio": 0.34, "elastically_stable": true, "elastic_constants_GPa": {"C11": 103, "C12": 58.5, "C13": 52.2, "C22": 108, "C23": 49.1, "C33": 106, "C44": 24.1, "C55": 23.8, "C66": 30.7}, "density_g_per_cm3": 6.23, "hydrostatic_bulk_modulus_GPa": 70.8, "bulk_modulus_bounds_GPa": [70.8, 70.8], "shear_modulus_bounds_GPa": [25.9, 26.3], "universal_anisotropy_index": 0.07, "bulk_over_shear_modulus": 2.71, "young_moduli_along_x_y_z_GPa": [63.9, 70.6, 74.8], "linear_compressibilities_along_x_y_z_per_TPa": [4.59, 4.43, 5.11], "longitudinal_sound_speed_km_per_s": 4.12, "transverse_sound_speed_km_per_s": 2.05, "mean_sound_speed_km_per_s": 2.3, "debye_temperature_K": 245, "minimum_lattice_thermal_conductivity_W_per_m_K": 0.59}, "structure": {"cell": {"a": 7.867, "b": 7.882, "c": 11.195}, "sites": [["Ag", "4a", 0, 0, 0], ["Ag", "4c", 0.25, 0.25, 0.25], ["Sc", "4b", 0, 0, 0.5], ["As", "4d", 0.25, 0.25, 0.75], ["Se", "8h", 0, 0.0091, 0.7443], ["Se", "8i", 0.2388, 0.25, 0.5076]], "relaxed_in": "r²SCAN", "starting_structure": "a calculated one from the Alexandria database"}, "ground_state": {"method": "r²SCAN", "program": "dft", "energy_above_hull_meV_per_atom": 62, "magnetic_order": "none"}, "run_times": {"this_property": ["r²SCAN relaxation in a fixed cell for the elastic constants, 6 runs (16 atoms, 9×9×9 k-mesh): from 64 s to 87 s (both of those: 3 steps) on 16 vCPUs (Intel Xeon), summing to 7.3 min."]}}